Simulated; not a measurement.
{"formula": "Tl3AgPu2Se6", "space_group": "C2/m", "property": "Bader charges", "method": {"name": "r²SCAN+rVV10, with Bader's analysis of the density", "program": "our DFT code", "known_error": "In our tests on over 100 crystals, our DFT code's and VASP's mean charges of an element differed by 0.01 e in the median, and by about 0.3 e at most, in perchlorates, where our DFT code's match a calculation with all the electrons."}, "notes": ["A Bader charge is not an oxidation state: in a salt it's usually smaller, and in an alloy it also counts how the atoms share the space.", "Our own script averages the atoms' charges, and gives any maximum of the density on a bond between two like atoms of a non-metal or metalloid to those atoms.", "The values leave out spin–orbit coupling.", "The remaining notes are on the crystal's structure and ground state.", "A partly filled 5f shell has several states in r²SCAN, and a calculation can end in one that is up to 0.1 eV per atom above the lowest, with another gap and another ranking of the magnetic orders.", "r²SCAN puts the filled 5f levels of plutonium too high and the empty ones too low, so the real gap may be much wider than r²SCAN's.", "The ground state's band edges weren't searched for again with spin–orbit coupling, so its gap with that may be too wide. The ground state's two gaps alone don't show whether spin–orbit coupling has inverted the bands.", "With spin–orbit coupling a gap in r²SCAN+rVV10 is usually too narrow, unless the bands are inverted, so it needn't be nearer the real one than the gap without.", "r²SCAN+rVV10 can choose the wrong magnetic order, or give one to a crystal that really has none."], "caution": "The crystal's structure or ground state is in some doubt; see the notes after the results.", "structure": {"cell": {"a": 7.202, "b": 12.502, "c": 7.852, "beta": 107.54}, "sites": [["Tl", "2a", 0, 0, 0], ["Tl", "4g", 0, 0.3379, 0], ["Ag", "2d", 0, 0.5, 0.5], ["Pu", "4h", 0, 0.1675, 0.5], ["Se", "4i", 0.2286, 0, 0.6991], ["Se", "8j", 0.2406, 0.3286, 0.7092]], "relaxed_in": "r²SCAN+rVV10", "starting_structure": "a calculated one from the Alexandria database"}, "values": {"mean_charges_e": {"Tl": 0.55, "Ag": 0.44, "Pu": 1.78, "Se": -0.94}, "mean_basin_volumes_Å3": {"Tl": 30.1, "Ag": 20.4, "Pu": 20.3, "Se": 31.0}}, "ground_state": {"method": "r²SCAN+rVV10", "program": "our DFT code", "energy_above_hull_meV_per_atom": 40, "magnetic_order": "antiferromagnetic"}, "notes_on_the_results": {"notes": ["The remaining notes are on the crystal's structure and ground state.", "The ground state's moments on plutonium are the spins alone, without the orbital moments that spin–orbit coupling brings. The real moments on plutonium, and their order, may be quite different, or they may vanish."]}, "run_times": {"this_property": ["Our DFT code, r²SCAN+rVV10 single point with Bader charges (24 atoms, 60 k-points, spin-polarised): 88 s on 16 vCPUs (AMD EPYC)."]}}